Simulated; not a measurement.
{"formula": "V5Sb4", "space_group": "I4/m", "property": "orbital make-up of the electronic states", "method": {"name": "r²SCAN, with Löwdin's projections of the states", "program": "our DFT code", "known_error": "In our tests on 61 crystals, our DFT code and VASP agreed within 0.05 eV on a centre and 1 point on a share nine times in ten, but another choice of orbitals often changes a share by 10 to 60% of itself, and typically moves a centre by 0.1 eV, or by 0.3 for an early metal's d and 0.7 for a metal's p."}, "notes": ["Our DFT code projects the states on free atoms' orbitals, made orthogonal by Löwdin's method, and our own script averages over energy, so counts and shares are approximate.", "A shell's centre is the mean energy of the middle 80% of its filled states, over all its element's atoms, and its marks are the means around their 10% and 90% points. Its count includes its share of the bonds, so a formally empty shell has one too.", "Energies are from the Fermi level, and states are counted down to −17 eV. A shell may have gaps between its marks, so its centre is a mean and needn't be a level. Weight in a distant band can pull a mark far out, and the centre too.", "Densities of states are of both spins, and are converged to about 5%, except beside narrow peaks and in dips. Those at the Fermi level are averaged over about 0.1 eV, so beside a steep edge they take in its tail.", "The rest of the states lies in shells that aren't named, such as most elements' outer s, or in no orbital, as between the atoms. Most metals' empty p shells aren't projected on, so their neighbours' counts and shares take in part of that weight.", "These states are calculated without spin–orbit coupling, which would split Sb 5p.", "The remaining notes are on the crystal's structure and ground state.", "r²SCAN can give a metal moments that are too large, or that the real one lacks, and can choose the wrong order.", "r²SCAN's large moments on V made several metals' volumes over 5% too large in our tests."], "values": {"filled_shells": {"V 3d": {"electrons_per_atom": 4.0, "centre_eV": -1.64, "lower_mark_eV": -3.8, "upper_mark_eV": -0.5}, "Sb 5s": {"electrons_per_atom": 1.7, "centre_eV": -9.73, "lower_mark_eV": -10.9, "upper_mark_eV": -5.9}, "Sb 5p": {"electrons_per_atom": 3.6, "centre_eV": -3.15, "lower_mark_eV": -5.2, "upper_mark_eV": -1.3}}, "states_at_the_fermi_level_per_eV_per_atom": 0.31, "mean_states_per_eV_per_atom_in_ranges_from_the_fermi_level": {"−1.5 to 0 eV": 0.97, "−0.3 to 0 eV": 0.38, "0 to 0.3 eV": 0.36, "0 to 1.5 eV": 0.82}, "shares_at_the_fermi_level_percent": {"V 3d": 80, "Sb 5p": 16, "Sb 5s": 1, "the rest": 3}, "states_at_the_fermi_level_per_eV_per_atom_of_its_element": {"V 3d": 0.44, "Sb 5s": 0.006, "Sb 5p": 0.11}}, "structure": {"cell": {"a": 10.223, "c": 3.531}, "sites": [["V", "2a", 0, 0, 0], ["V", "8h", 0.31, 0.3916, 0], ["Sb", "8h", 0.0695, 0.2779, 0]], "relaxed_in": "r²SCAN", "starting_structure": "a calculated one from the Materials Project"}, "ground_state": {"method": "r²SCAN", "program": "our DFT code", "energy_above_hull_meV_per_atom": 65, "magnetic_order": "ferrimagnetic"}, "notes_on_the_results": {"notes": ["Within 1.5 eV of the Fermi level the density of states, per eV and atom and averaged over about 0.1 eV, is highest (1.65) at −1.40 eV. It stays above half of that from −1.63 to −0.58 eV. Within 1.5 eV of the Fermi level it is lowest (0.31) at the Fermi level."]}, "run_times": {"this_property": ["Our DFT code, r²SCAN single point with density of states (9 atoms, 11×11×11 k-mesh, 20×20×20 k-mesh for the density of states, spin-polarised): 4.4 min on 16 vCPUs (Intel Xeon)."]}}